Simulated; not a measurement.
{"formula": "Nb2SnC", "space_group": "P6_3/mmc", "property": "relaxed structure and ground state", "method": {"name": "revPBE", "program": "dft", "in_general": "The crystal is relaxed with density functional theory in a plane-wave PAW code, using revPBE, a GGA functional, with spin. DFT starts from a learned potential's guess (PET-MAD or PET-OMat) where that lies near the starting structure, and from the starting structure too where the guess goes far. A few collinear magnetic orders are tried wherever a moment survives, and the relaxation keeps the starting symmetry unless such an order lowers it. All this is at 0 K, for perfectly ordered crystals, without zero-point energy, spin–orbit coupling, a Hubbard U or long-range dispersion forces."}, "values": {"volume_Å3_per_atom": 16.24, "density_g_per_cm3": 8.09, "formation_energy_eV_per_atom": -0.423, "band_gap_eV": 0.0, "magnetic_order": "none"}, "structure": {"cell": {"a": 3.276, "c": 13.976}, "sites": [["Nb", "4f", "1/3", "2/3", 0.5818], ["Sn", "2c", "1/3", "2/3", 0.25], ["C", "2a", 0, 0, 0]], "relaxed_in": "revPBE", "starting_structure": "a calculated one from the Materials Project", "before_relaxation": {"space_group": "P6_3/mmc", "cell": {"a": 3.283, "c": 13.769}, "sites": [["Nb", "4f", "1/3", "2/3", 0.5833], ["Sn", "2c", "1/3", "2/3", 0.25], ["C", "2a", 0, 0, 0]]}}, "notes_on_the_results": {"notes": ["Relaxed Nb₂SnC: space group P6_3/mmc, 8 atoms in the primitive cell, 16.24 Å³ per atom, 8.09 g/cm³", "Neighbours: Nb has 3 C at 2.21 Å, 9 Nb (3 at 2.97 and 6 at 3.28 Å) and 3 Sn at 3.02 Å. Sn has 6 Nb at 3.02 Å and 6 Sn at 3.28 Å [anticuboctahedron]. C has 6 Nb at 2.21 Å [CNb₆ octahedron, angles 84 to 96°].", "Formation energy: −0.423 eV per atom, from bcc Nb (space group Im-3m), grey Sn (space group Fd-3m) and graphite (space group P6_3/mmc).", "Magnetism: no moments. No lower state came from starting with parallel spins.", "Band gap (revPBE): none, so it is a metal. The density of states at the Fermi level, averaged over about 0.1 eV, is 0.45 per eV per atom."]}, "run_times": {"this_calculation": ["revPBE single point, 5 runs (8 atoms): from 4 s (363 k-points, spin-polarised, light settings) to 10 s (900 k-points) on 4 vCPUs, summing to 31 s.", "revPBE relaxation, 2 runs (8 atoms): 7 s (432 k-points, 5 steps) and 12 s (900 k-points, 4 steps) on 4 vCPUs.", "revPBE single point with band energies (8 atoms, 432 k-points, bands at 150 k-points): 7 s on 4 vCPUs (AMD EPYC).", "Together these used 3.8 vCPU-minutes."]}}